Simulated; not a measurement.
{"formula": "Eu2H3Br", "space_group": "P-3m1", "property": "magnetic ordering temperature, exchange couplings and magnons", "method": {"name": "r²SCAN+U (U = 5.4 eV on Eu) linear response, with a classical Monte Carlo", "program": "The DFT code and UppASD 6.0.2", "known_error": "It gave 0.5 to 2.9 times the measured one, and came within a quarter for none."}, "notes": ["These values belong to the calculated collinear order, which may well not be the real one, and another order would have others.", "The spins are turned slightly, with all the electrons free to relax, and the energy is mapped on E = −Σ J e·e over pairs of unit vectors, so a positive J favours parallel spins.", "The model leaves out anisotropy, which can hold a collinear order against a small gain.", "The Curie–Weiss temperature is much rougher than an ordering temperature, and can have the wrong sign where couplings compete.", "A coupling's neighbours are the number of such pairs that an atom of its first site has, on average.", "With the same couplings, quantum spins S would have mean-field and Curie–Weiss temperatures (S + 1)/S times as large as these classical ones.", "The model leaves out the spins' dipolar energy, which matters where they order at a few kelvin.", "With a U the couplings and magnons may still be too strong. Classical spins order too low, which can hide that in the temperature.", "The remaining notes are on the crystal's structure and ground state.", "r²SCAN can make the volume of a compound of divalent Eu 5% too small.", "r²SCAN puts europium's filled 4f states too high, so the real gap may be much wider than r²SCAN's.", "r²SCAN can choose the wrong magnetic order, or give one to a crystal that really has none."], "caution": "Some of these results are doubtful; see the notes after them.", "structure": {"cell": {"a": 4.06, "c": 7.079}, "sites": [["Eu", "2d", "1/3", "2/3", 0.1902], ["H", "1a", 0, 0, 0], ["H", "2d", "1/3", "2/3", 0.8522], ["Br", "1b", 0, 0, 0.5]], "relaxed_in": "r²SCAN", "starting_structure": "a calculated one from the Materials Project"}, "values": {"curie_temperature_K": null, "mean_field_temperature_K": null, "curie_weiss_temperature_K": 17, "model_keeps_the_order": false, "magnon_bandwidth_meV": null, "mean_spins_with_what_they_induce_μB": {"Eu": 7.0}, "chief_couplings": [{"pair": "Eu–Eu", "distance_Å": 3.57, "neighbours": 3, "J_meV": 1.6}, {"pair": "Eu–Eu", "distance_Å": 4.06, "neighbours": 6, "J_meV": -0.15}, {"pair": "Eu–Eu", "distance_Å": 4.97, "neighbours": 3, "J_meV": -0.03}, {"pair": "Eu–Eu", "distance_Å": 5.41, "neighbours": 3, "J_meV": 0.37}, {"pair": "Eu–Eu", "distance_Å": 6.42, "neighbours": 3, "J_meV": -0.16}]}, "ground_state": {"method": "r²SCAN", "program": "dft", "energy_above_hull_meV_per_atom": 0, "magnetic_order": "ferromagnetic", "kind_of_order_is_decided_in_this_method": false}, "notes_on_the_results": {"notes": ["Europium's couplings are weak, so they can be sensitive to the PAW data, to the U, and to the orbitals on which that acts, which here are orthogonalised pseudo-atomic ones.", "In this calculation it is an insulator.", "All of one atom's couplings add up to: Eu +4.51 meV. The model fades them out between 7 and 14 Å, and each sum is of the faded ones, though the chief couplings are given whole.", "Cooled in UppASD, the model ends in another collinear order, 0.52 meV per spin below this order. That gain is 18.8% of the cooled state's energy. In that state the Eu–Eu pairs at 4.97 Å that are parallel in this order have a mean cosine of −1.00, and the Eu–Eu pairs at 6.42 Å that are parallel in this order have a mean cosine of −1.00.", "In a classical Monte Carlo (UppASD) the cooled state orders at 14 K, against 21 K in mean field. Since that state isn't the collinear order that was calculated, neither of its temperatures is given as a value.", "The response is on a k-mesh of 196 points, with a smearing of 0.05 eV.", "The remaining notes are on the crystal's structure and ground state.", "The magnetic order is undecided, since the lowest states are too close to rank with confidence.", "The gap depends on the order: in r²SCAN and on the same k-points, another state, with opposed spins and no net moment, has a gap that is 0.27 eV wider."]}, "run_times": {"this_property": ["r²SCAN+U single point (6 atoms, 196 k-points, spin-polarised, light settings): 6 s on 4 vCPUs (AMD EPYC).", "r²SCAN+U single point with exchange couplings (6 atoms, 196 k-points, spin-polarised): 3.1 min on 4 vCPUs (Intel Xeon).", "UppASD, classical Heisenberg Monte Carlo temperature scan with the model's ground state (2 spins and 215 couplings per cell, supercells of some thousands of spins): 3.0 min on 2 vCPUs (AMD EPYC).", "Together these used 19 vCPU-minutes."]}}